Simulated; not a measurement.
{"property": "how strain changes a hop's barrier", "host": "rock-salt MgO", "formula": "MgO", "defect": "an interstitial Zn", "symbol": "Zn_i", "method": "Plane-wave PAW DFT, in a supercell of 160 sites with one k-point away from Γ, Gaussian smearing of 0.01 eV and no symmetry, at 0 K and without vibrations, dispersion or spin–orbit coupling. The starts are the lowest form and the highest saddle of the lowest path for long-range travel that a search with elastic bands had found in r²SCAN, without strain and with an older build. r²SCAN relaxed the atoms to 0.005 eV/Å without strain, and to 0.01 at each strain of the series. The saddle, to twice those forces, came from a minimum-mode search that tested its curvature and order once but not its ends, and was mostly followed by relaxations across that mode and our own Newton steps along it. HSE06 and PBEsol each moved the atoms again, without strain. Each method has its own lattice and elastic constants, and its cutoff's middle is 570 eV in r²SCAN, 510 eV in HSE06 and 510 eV in PBEsol. Each relaxed cell was searched for lower electronic states. A strained one starts from the unstrained structure and magnetic order, so another form may come lower under strain. Dipoles come from the stress less the perfect supercell's, averaged over the defect's own symmetry.", "known_error": "This kind missed its check against measurements. The main methods missed five measured migration volumes, all small, by 93% of their mean size on average. Only one was in a host with a gap, germanium, where r²SCAN has the right sign but over twice the size. No saddle's anisotropy was checked. A migration volume can depend on the supercell's size, mostly in oxides and Ge. In r²SCAN a larger supercell changed 13 of 77 migration volumes by over 10% and 0.5 Å³, with a median of 19% among those. Ten of them were among the 32 in oxides, and two among the five in Ge.", "definitions": "Strain and stress are positive in tension. The conventional cell's a lies along x and its b in the plane of x and y, and tensors are listed as xx, yy, zz, yz, xz and xy. The elastic dipole is minus the formation energy's slope in the strain, with the atoms' chemical potentials fixed. The relaxation volume is that energy's slope in the pressure, where 1 Å³ is 6.24 meV/GPa. It's the crystal's change of volume at a fixed number of sites. An atom's listed neighbours are only its nearest, and may leave out bonds that are over about a tenth longer. The barrier is the saddle's energy over the lowest form's, which needn't lie beside it, and leaves out the defect's formation. The migration dipole is the saddle's less the mean over the lowest form's orientations, and a positive migration volume means that pressure raises the barrier. Under biaxial strain the crystal is a film on the named plane with a free face, and under uniaxial stress a bar along the named direction with free sides, both by linear elasticity. Slopes are for the printed orientation under each equivalent plane or direction. The series takes at each sign the one that lowers the energy most, as if the defect could turn, and does so for the form and the saddle separately, so it gives the easiest copy of this hop, which needn't be enough for long-range travel. The barrier's slopes hold only while a strain splits the lowest form's orientations by less than kT.", "notes": ["This charge needn't be the stable one at a given Fermi level."], "host_crystal": {"space_group": "Fm-3m", "a_b_c_Å": {"r²SCAN": [4.204, 4.204, 4.204], "HSE06": [4.202, 4.202, 4.202], "PBEsol": [4.215, 4.215, 4.215]}, "volume_per_atom_Å3": {"r²SCAN": 9.29, "HSE06": 9.27, "PBEsol": 9.36}, "bulk_modulus_GPa": {"r²SCAN": 167, "HSE06": 167, "PBEsol": 157}, "elastic_constants_in_r²SCAN_GPa": {"C11": 310, "C12": 95, "C44": 157}, "band_gap_eV": {"r²SCAN": 5.69, "HSE06": 6.55, "PBEsol": 4.62}, "gap_under_pressure_meV_per_GPa": {"r²SCAN": 61.2, "HSE06": 64.5, "PBEsol": 61.0}}, "lowest_form": {"charge": 0, "net_spin_μB": 0, "structure_in_r²SCAN": {"point_group_within_0.1_Å": "3m", "in_words": "One Zn has 3 O at 1.99 Å, 1 Mg at 2.12 Å and 3 Mg at 2.50 Å, and lies 0.85 Å from a site of Mg, which in the perfect crystal has 6 neighbours at a mean 2.10 Å. One Mg lies between the sites, with 3 O at 1.88 Å, 1 Zn at 2.12 Å and 3 Mg at 2.36 Å. The host's other largest moves are O by 0.31 Å, O by 0.31 Å, O by 0.30 Å and O by 0.30 Å.", "nearest_atoms_Å": ["Mg 0.61 0.62 0.61", "Zn -0.61 -0.62 -0.61", "O -0.04 2.25 -0.05", "O 2.25 -0.04 -0.04", "O -0.04 -0.04 2.25", "O -2.52 -0.20 -0.21", "O -0.20 -0.20 -2.51", "O -0.20 -2.52 -0.20", "Mg 2.18 -0.20 2.17", "Mg 2.18 2.18 -0.21", "Mg -0.20 2.18 2.18", "Mg -2.35 -2.35 -0.13", "Mg -2.34 -0.12 -2.34", "Mg -0.12 -2.34 -2.34"]}, "Bader_charges_and_volumes_in_r²SCAN": "Zn -0.02 e and 14.3 Å³; Mg +1.63 e and 4.2 Å³; the perfect host's Mg +1.74 e and 4.4 Å³; the perfect host's O -1.74 e and 14.1 Å³", "elastic_dipole_eV": {"r²SCAN": [31.3, 31.3, 31.3, 5.2, 5.2, 5.2], "HSE06": [31.6, 31.6, 31.6, 5.1, 5.1, 5.1], "PBEsol": [30.2, 30.2, 30.2, 4.4, 4.4, 4.4]}, "relaxation_volume_Å3": {"r²SCAN": 30.1, "HSE06": 30.3, "PBEsol": 30.7}}, "saddle": {"charge": 0, "net_spin_μB": 0, "structure_in_r²SCAN": {"point_group_within_0.1_Å": "m", "in_words": "One Zn has 1 O at 1.75 Å, 1 Mg at 2.09 Å and 4 Mg at 2.41 to 2.53 Å, and lies 0.82 Å from a site of O, which in the perfect crystal has 6 neighbours at a mean 2.10 Å. One O lies between the sites, with 1 Zn at 1.75 Å, 3 Mg at 1.83 to 1.93 Å and 1 Mg at 2.25 Å. The host's other largest moves are Mg by 0.85 Å, Mg by 0.35 Å, Mg by 0.34 Å and O by 0.33 Å.", "nearest_atoms_Å": ["O 0.79 0.26 -0.26", "Zn -0.79 -0.26 0.26", "Mg 2.27 -0.51 0.51", "Mg 0.18 1.94 0.46", "Mg 0.18 -0.46 -1.94", "Mg -2.68 -0.90 0.90", "Mg 2.05 1.58 -1.58", "O 2.27 1.90 0.55", "Mg -0.06 -0.49 2.66", "Mg -0.05 -2.66 0.49"]}, "Bader_charges_and_volumes_in_r²SCAN": "Zn -0.20 e and 15.2 Å³; O -1.54 e and 10.8 Å³", "elastic_dipole_eV": {"r²SCAN": [36.1, 34.5, 34.5, -2.9, -7.4, 7.4], "HSE06": [36.1, 34.7, 34.7, -2.8, -7.2, 7.2], "PBEsol": [34.7, 32.4, 32.4, -2.5, -6.7, 6.7]}, "relaxation_volume_Å3": {"r²SCAN": 33.7, "HSE06": 33.8, "PBEsol": 33.8}}, "hop": {"largest_moves_between_its_ends": "Zn by (1.4, -0.7, 0.7) Å, O by (0.5, 0.8, -0.8) Å and Mg by (0.4, 0.7, -0.7) Å", "barrier_eV": {"r²SCAN": 0.85, "HSE06": 0.86, "PBEsol": 0.87}, "migration_dipole_eV": {"r²SCAN": [4.8, 3.1, 3.1, -2.9, -7.4, 7.4], "HSE06": [4.6, 3.1, 3.1, -2.8, -7.2, 7.2], "PBEsol": [4.5, 2.2, 2.2, -2.5, -6.7, 6.7]}, "migration_volume_Å3": {"r²SCAN": 3.5, "HSE06": 3.5, "PBEsol": 3.0}, "slopes_of_the_barrier": {"meV_per_%_of_biaxial_strain": {"(0 0 1), (0 1 0)": {"r²SCAN": -60, "HSE06": -57, "PBEsol": -53}, "(1 0 0)": {"r²SCAN": -34, "HSE06": -33, "PBEsol": -16}}, "meV_per_%_of_strain_under_uniaxial_stress": {"[1 1 0], [1 0 -1]": {"r²SCAN": -106, "HSE06": -102, "PBEsol": -96}, "[1 -1 0], [1 0 1]": {"r²SCAN": 49, "HSE06": 48, "PBEsol": 46}, "[0 1 1]": {"r²SCAN": 14, "HSE06": 13, "PBEsol": 19}, "[0 1 -1]": {"r²SCAN": -46, "HSE06": -45, "PBEsol": -34}}}, "classical_rates_with_an_assumed_prefactor_of_1e13_per_s": {"at_400_°C": {"log10_of_hops_per_s": {"r²SCAN": 6.6, "HSE06": 6.6, "PBEsol": 6.5}, "factor_at_1_GPa_of_pressure": {"r²SCAN": 0.68, "HSE06": 0.69, "PBEsol": 0.72}, "range_of_the_methods_in_decades": 0.1}}}, "agreement_of_the_methods": "Each of the defect's volumes and slopes has 3 methods. Of the 9 that aren't close to zero, they agree on every sign, and their range is a median 11% of the largest size.", "series_in_r²SCAN": {"hydrostatic_pressure": {"volume_change_%": [-1.5, 0.0, 1.5], "pressure_GPa": [2.58, 0.0, -2.42], "lowest_form": {"change_in_formation_energy_meV": [477, 0, -464], "mean_distance_from_Zn_to_its_3_nearest_O_Å": [1.979, 1.988, 1.996]}, "saddle": {"change_in_formation_energy_meV": [533, 0, -519], "mean_distance_from_Zn_to_its_1_nearest_O_Å": [1.742, 1.747, 1.752]}, "barrier_eV": [0.905, 0.849, 0.794]}, "biaxial_strain_on_(0 0 1)_unless_another_is_named": {"strain_%": [-2.0, -1.0, 0.0, 1.0, 2.0], "stress_GPa": [-7.88, -3.7, 0.0, 3.26, 6.12], "volume_change_per_unit_strain": 1.39, "lowest_form": {"change_in_formation_energy_meV": [875, 436, 0, -429, -850], "mean_distance_from_Zn_to_its_3_nearest_O_Å": [1.975, 1.98, 1.988, 1.997, 2.006]}, "saddle": {"plane": ["(1 0 0)", "(1 0 0)", null, "(0 0 1)", "(0 0 1)"], "change_in_formation_energy_meV": [818, 444, 0, -500, -1009], "mean_distance_from_Zn_to_its_1_nearest_O_Å": [1.735, 1.743, 1.747, 1.753, 1.764]}, "barrier_eV": [0.792, 0.857, 0.849, 0.778, 0.69]}, "uniaxial_stress_along_[1 1 0]_unless_another_is_named": {"strain_%": [-1.0, 0.0, 1.0], "stress_GPa": [-3.4, 0.0, 3.19], "volume_change_per_unit_strain": 0.66, "lowest_form": {"direction": ["[1 -1 0]", null, "[1 1 0]"], "change_in_formation_energy_meV": [146, 0, -263], "mean_distance_from_Zn_to_its_3_nearest_O_Å": [1.98, 1.988, 1.987]}, "saddle": {"direction": ["[1 -1 0]", null, "[1 1 0]"], "change_in_formation_energy_meV": [154, 0, -312], "mean_distance_from_Zn_to_its_1_nearest_O_Å": [1.745, 1.747, 1.749]}, "barrier_eV": [0.856, 0.849, 0.8]}}, "run_times": ["r²SCAN relaxation and search for lower states of the perfect supercell, in the DFT code (160 atoms): 104 s on 8 vCPUs (AMD EPYC).", "r²SCAN relaxation and search for lower states, in the DFT code (161 atoms): 231 s on 8 vCPUs (Intel Xeon).", "r²SCAN relaxations and searches for lower states under strain of the perfect supercell, in the DFT code, 5 runs (160 atoms): 143 to 279 s each on 8 vCPUs (AMD EPYC).", "r²SCAN relaxations and searches for lower states under strain, in the DFT code (161 atoms): 2,834 s on 8 vCPUs (Intel Xeon).", "r²SCAN saddle search and search for lower states, in the DFT code (161 atoms): 887 s on 8 vCPUs (Intel Xeon).", "r²SCAN saddle searches and searches for lower states under strain, in the DFT code (161 atoms): 892 s on 8 vCPUs (AMD EPYC).", "HSE06 relaxation and search for lower states of the perfect supercell, in the DFT code (160 atoms): 27 s on one H100.", "HSE06 relaxation and search for lower states, in the DFT code (161 atoms): 29 s on one H100.", "HSE06 saddle search and search for lower states, in the DFT code (161 atoms): 31 s on one H100.", "PBEsol relaxation and search for lower states of the perfect supercell, in the DFT code (160 atoms): 60 s on 8 vCPUs (AMD EPYC).", "PBEsol relaxation and search for lower states, in the DFT code (161 atoms): 106 s on 8 vCPUs (AMD EPYC 9755).", "PBEsol saddle search and search for lower states, in the DFT code (161 atoms): 172 s on 8 vCPUs (AMD EPYC 9755)."]}